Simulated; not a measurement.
{"formula": "Sr2ScRh4Sn3", "space_group": "P-4m2", "property": "electric field gradients and quadrupole couplings", "method": {"name": "r²SCAN", "program": "dft", "known_error": "In our tests on 74 crystals, 83 quadrupole couplings of various elements lay typically 10% from the measured ones, and within 25% four times in five, though small ones can be far off."}, "notes": ["The gradients are for atoms at rest. Vzz is the tensor's principal value of largest size. A coupling is the size of eQVzz/h, for the isotope's tabulated quadrupole moment Q (Stone, IAEA, INDC(NDS)-0833, 2021). A site's number counts its element's sites in the structure's order.", "Spin–orbit coupling is left out, which can move the gradients at and beside Sn. In our tests it moved some heavy elements' by next to nothing, and Bi's in Bi₂Se₃ by over half."], "caution": "Some of these results are doubtful; see the notes after them.", "values": {"sites": {"Sr": {"Vzz_1e21_V_per_m2": 1.54, "asymmetry": 0.52, "isotope": "87Sr", "quadrupole_coupling_size_MHz": 11.3, "highest_NQR_line_MHz": 1.85}, "Sc": {"Vzz_1e21_V_per_m2": 2.87, "asymmetry": 0.0, "Vzz_axis": "along c", "isotope": "45Sc", "quadrupole_coupling_size_MHz": 15.3, "highest_NQR_line_MHz": 3.27}, "Rh1": {"Vzz_1e21_V_per_m2": 1.91, "asymmetry": 0.0}, "Rh2": {"Vzz_1e21_V_per_m2": 1.31, "asymmetry": 0.0}, "Rh3": {"Vzz_1e21_V_per_m2": 12.1, "asymmetry": 0.23}, "Sn1": {"Vzz_1e21_V_per_m2": -1.07, "asymmetry": 0.0}, "Sn2": {"Vzz_1e21_V_per_m2": -6.02, "asymmetry": 0.09}}}, "structure": {"cell": {"a": 4.42, "c": 11.303}, "sites": [["Sr", "2g", 0, 0.5, 0.2602], ["Sc", "1a", 0, 0, 0], ["Rh", "1c", 0.5, 0.5, 0.5], ["Rh", "1d", 0, 0, 0.5], ["Rh", "2g", 0, 0.5, 0.864], ["Sn", "1b", 0.5, 0.5, 0], ["Sn", "2g", 0, 0.5, 0.6245]], "relaxed_in": "r²SCAN", "starting_structure": "a calculated one from the Alexandria database"}, "ground_state": {"method": "r²SCAN", "program": "dft", "energy_above_hull_meV_per_atom": 47, "magnetic_order": "none"}, "notes_on_the_results": {"notes": ["At Sr, Rh1, Rh2, Rh3, Sn1 and Sn2, a coarser mesh of k-points may change the gradient by up to a quarter, or by 0.04 × 10²¹ V/m² where it is small."]}, "run_times": {"this_property": ["r²SCAN single point with electric field gradients (10 atoms, 1,690 k-points): 30 s on 16 vCPUs (AMD EPYC).", "r²SCAN single point with electric field gradients (10 atoms, 800 k-points): 61 s on 4 vCPUs (AMD EPYC).", "Together these used 12 vCPU-minutes."]}}